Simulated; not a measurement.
{"formula": "Mg2ZnBi2", "space_group": "P3m1", "property": "band gap", "method": {"name": "HSE06, without phonons or spin–orbit coupling, but for the values that name the coupling", "program": "dft", "known_error": "In our tests HSE06 closed several narrow gaps, of up to 0.3 eV, and an optical one of 0.75 eV. A zero can also be false where the real crystal has a lower symmetry."}, "caution": "The crystal's structure or ground state is in some doubt; see the notes after the results.", "values": {"band_gap_eV": 0.0, "band_gap_with_spin_orbit_eV": 0.0}, "structure": {"cell": {"a": 4.516, "c": 7.399}, "sites": [["Mg", "1a", 0, 0, 0], ["Mg", "1b", "1/3", "2/3", 0.3734], ["Zn", "1c", "2/3", "1/3", 0.7664], ["Bi", "1a", 0, 0, 0.6122], ["Bi", "1c", "2/3", "1/3", 0.1609]], "relaxed_in": "r²SCAN+rVV10", "starting_structure": "a guess, made by putting other elements into another crystal's structure, and relaxing or resizing it with learned potentials"}, "ground_state": {"method": "r²SCAN+rVV10", "program": "dft", "energy_above_hull_meV_per_atom": 49, "band_gap_eV": 0.0, "band_gap_with_spin_orbit_eV": 0.0, "magnetic_order": "none"}, "notes_on_the_results": {"notes": ["The valence and conduction bands overlap, by at least 0.24 eV.", "When HSE06 is made self-consistent with spin–orbit coupling, any gap is still under 0.05 eV.", "The remaining notes are on the crystal's structure and ground state.", "Learned potentials relaxed some other structures of this formula and put them higher, and DFT didn't calculate them, so one may still be lower.", "Spin–orbit coupling takes the ground state's density of states at the Fermi level from 0.10 to 0.17 per eV per atom."]}, "run_times": {"this_property": ["HSE06 single point with band energies (5 atoms, 144 k-points, bands at 2 k-points): 19 s on 16 vCPUs (AMD EPYC).", "HSE06+SOC single point with band energies (5 atoms, 144 k-points, bands at 2 k-points): 2.0 min on 16 vCPUs (AMD EPYC).", "Together these used 37 vCPU-minutes."]}}